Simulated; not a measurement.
{"formula": "YZrCu4", "space_group": "P4/mmm", "property": "relaxed structure and formation energy", "method": {"name": "r²SCAN", "program": "dft", "known_error": "On alloys and other crystals with few anions or none in our tests, it missed measured formation enthalpies by 0.05 eV per atom and volumes by 1.5% on average. Its competing phases and elements may have used any of our builds. Put on one zero, their energies agreed within 0.13 meV per atom in nine of ten, but about one magnetic run in fifty ended in another state."}, "notes": ["A learned potential took the relaxation's first steps, and DFT finished it. No distortion of lower symmetry was looked for, except any that an order of spins or orbitals brings, so the crystal may be unstable against one.", "The hull is built from a list of measured and predicted phases of these elements, in the same method. Most of those were relaxed by a learned potential and then loosely by DFT, which in a few left the potential's cell as it was.", "In our tests the cohesive energies of 22 transition metals missed by 0.4 eV per atom on average, and a compound carries its elements' errors in proportion.", "The states at the Fermi level are averaged over about 0.1 eV.", "A label such as Cu1 counts that element's sites, in the structure's order.", "The formation energy is relative to hcp Y (ferromagnetic in r²SCAN, unlike the real metal; the moments lower that metal by about 40 meV per Y atom), ω-Zr (lower in r²SCAN than its usual form) and fcc Cu.", "Our list of phases has no other structure of this formula, so none was compared.", "r²SCAN can give a metal moments that are too large, or that the real one lacks, and can choose the wrong order."], "caution": "Some of these results are doubtful; see the notes after them.", "structure": {"cell": {"a": 3.355, "c": 8.683}, "sites": [["Y", "1a", 0, 0, 0], ["Zr", "1d", 0.5, 0.5, 0.5], ["Cu", "2g", 0, 0, 0.3298], ["Cu", "2h", 0.5, 0.5, 0.1936]], "relaxed_in": "r²SCAN", "before_relaxation": {"source": "a calculated one from the Open Quantum Materials Database", "space_group": "P4/mmm", "cell": {"a": 3.379, "c": 8.756}, "sites": [["Y", "1a", 0, 0, 0], ["Zr", "1d", 0.5, 0.5, 0.5], ["Cu", "2g", 0, 0, 0.3291], ["Cu", "2h", 0.5, 0.5, 0.1914]]}}, "values": {"formation_energy_eV_per_atom": -0.126, "energy_above_hull_meV_per_atom": 87, "cohesive_energy_eV_per_atom": 4.36, "band_gap_eV": 0.0, "states_at_fermi_level_per_eV_per_atom": 0.32, "unenhanced_sommerfeld_coefficient_mJ_per_K2_per_mol_of_atoms": 0.76, "density_g_per_cm3": 7.38, "volume_Å3_per_atom": 16.29, "magnetic_order": "antiferromagnetic", "kind_of_order_is_decided_in_this_method": false, "net_moment_μB_per_formula_unit": 0.0, "dimensions_of_bonding": 3, "is_polar": false, "nearest_neighbours_Å": {"Cu–Cu": 2.65, "Zr–Cu": 2.66, "Y–Cu": 2.86}, "neighbours": {"Y": "10 Cu (2 at 2.86 and 8 at 2.91 Å) and 4 Y at 3.36 Å", "Zr": "10 Cu (2 at 2.66 and 8 at 2.80 Å) and 4 Zr at 3.36 Å", "Cu1": "5 Cu (4 at 2.65 and 1 at 2.96 Å), 4 Zr at 2.80 Å and 1 Y at 2.86 Å", "Cu2": "9 Cu (4 at 2.65 and 5 at 3.36 Å), 1 Zr at 2.66 Å and 4 Y at 2.91 Å"}, "lowest_mixture_of_other_formulas": [{"formula": "YCu2", "space_group": "Imma", "share_of_atoms": 0.5, "formation_energy_eV_per_atom": -0.244, "structure_is_from": "the Materials Project"}, {"formula": "Zr3Cu8", "space_group": "Pnma", "share_of_atoms": 0.282, "formation_energy_eV_per_atom": -0.181, "structure_is_from": "the Materials Project"}, {"formula": "Zr7Cu10", "space_group": "Cmce", "share_of_atoms": 0.218, "formation_energy_eV_per_atom": -0.183, "structure_is_from": "the Materials Project"}], "energy_above_that_mixture_meV_per_atom": 87}, "notes_on_the_results": {"notes": ["The magnetic order is undecided, since the lowest states are too close to rank with confidence."]}, "run_times": {"relaxation_and_ground_state": ["The learned potential PET-MAD, first guess at the structure, which DFT may not use (6 atoms): 12 s on 4 vCPUs (Intel Xeon).", "r²SCAN single point, 9 runs: from 10 s (6 atoms, 432 k-points, spin-polarised, light settings) to 45 s (12 atoms, 288 k-points, spin-polarised, light settings) on 4 vCPUs (Intel Xeon), summing to 3.5 min.", "r²SCAN single point, 4 runs (spin-polarised): from 8 s (12 atoms, 288 k-points, light settings) to 24 s (12 atoms, 216 k-points, light settings) on 16 vCPUs, summing to 65 s.", "r²SCAN relaxation (6 atoms, 384 k-points, spin-polarised, 6 steps): 10 s on 16 vCPUs (Intel Xeon).", "r²SCAN single point with band energies (12 atoms, 484 k-points, bands at 141 k-points, spin-polarised): 34 s on 16 vCPUs (Intel Xeon).", "Together these used 44 vCPU-minutes."]}}